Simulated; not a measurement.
{"material": "Cr(110) on WSi₂(101) (molybdenum disilicide structure)", "family": "metal films on ceramics with which they would react", "design": {"metal": "Cr(110)", "substrate": "WSi2(101)"}, "interface": "Cr(110) on WSi₂(101) (molybdenum disilicide structure)", "metal_structure": "bcc", "model": "A clean film on a clean face, at 0 K. It is strained to a common cell with at least six of its atoms to a layer, and never to a smaller one or a multiple of that, even where the two lattices match, so it usually meets the face at many different sites. The work of adhesion is the work to part them, or twice the metal's surface energy if that is less. The contact angle follows from it by the Young–Dupré equation.", "method": "r²SCAN+rVV10 with PAW at 450 eV, in our DFT code. The learned potential PET-MAD searched for the face's reconstruction and the film's placing, and DFT relaxed the lowest that it found, with the ceramic's lower half held and the film's outer layers rigid. There is no dipole correction. Each material's crystal and surface energy, and an insulator's band edges, were calculated once beforehand, and aren't among this design's timed runs.", "check_against_measurements": {"summary": "This method failed its check. On 45 pairs that would react, changes in the work of adhesion were 1.3 J/m² from those of liquid drops, mostly read at second hand, where 0.45 was allowed and predicting none gives 0.94. Under half of the large changes had the right sign. The drops' works were divided by 0.78, for temperature. A real drop lies on the products of its reaction, while this film lies on the unreacted crystal. The angle was not scored, and the height and any barrier are unchecked.", "properties": {}}, "warnings": ["This method makes chromium far too magnetic, with 2.4 to 2.8 μB inside test films and a lattice constant of 2.945 Å in our DFT code, and 2.7 μB and 2.950 Å for the crystal in VASP, against a measured 0.62 μB and 2.884 Å (as quoted by Harris-Lee et al. 2021, arXiv:2103.02532). Held nonmagnetic, in cells of other strains, its surface energy was a quarter higher, and its work to part about 0.1 J/m² higher on three oxides and 1.0 higher on one nitride. So its values needn't be real chromium's.", "The pair was screened for reactions by a potential with no spin, which can miss this metal's."], "work_of_adhesion_J_per_m2": 4.27, "work_to_part_J_per_m2": 4.27, "work_to_part_before_sides_relax_J_per_m2": 4.54, "work_to_part_by_PET_MAD_J_per_m2": 4.47, "given_back_as_sides_relax_J_per_m2": {"film": 0.12, "ceramic": 0.15}, "contact_angle_degrees": 69, "metal_surface_energy_J_per_m2": 3.13, "ceramic_surface_energy_mean_of_both_faces_J_per_m2": 2.57, "first_layer_above_highest_ceramic_atom_angstrom": 1.89, "first_layer_to_nearest_ceramic_atom": {"Cr–Si": {"least_angstrom": 2.33, "mean_angstrom": 2.44, "film_atoms": 16, "film_atoms_near_the_least": 16, "near_means_within_angstrom": 0.35}, "Cr–W": {"least_angstrom": 2.99, "mean_angstrom": 3.08, "film_atoms": 16, "film_atoms_near_the_least": 16, "near_means_within_angstrom": 0.35}}, "in_the_top_angstrom_of_a_cell_of_the_bare_face": "1 Si and 1 W", "area_angstrom2": 94.6, "film_principal_strains": [0.0119, -0.0477], "angle_as_laid_between_film_shortest_in_plane_bond_and_face_shortest_repeat_degrees": 56.4, "k_mesh": [3, 2, 1], "crystals": ["WSi₂ is indexed in I4/mmm, with a = 3.205 Å, c = 7.796 Å, as DFT relaxed it. It started from the Crystallography Open Database's entry 1532195, which PET-MAD relaxed first."], "structure_relaxed_by_PET_MAD": {"cell_angstrom": [[-7.878, 2.996, 0.0], [-0.049, -11.984, 0.0], [0.0, 0.0, 26.488]], "elements": ["Si", "Si", "Si", "Si", "Si", "Si", "Si", "W", "W", "W", "W", "W", "W", "W", "Si", "Si", "Si", "Si", "Si", "Si", "Si", "Si", "Si", "Si", "Si", "Si", "Si", "Si", "W", "W", "W", "W", "W", "W", "W", "Si", "Si", "Si", "Si", "Si", "Si", "Si", "Si", "Si", "Si", "Si", "Si", "Si", "Si", "W", "W", "W", "W", "W", "W", "W", "Si", "Si", "Si", "Si", "Si", "Si", "Si", "Cr", "Cr", "Cr", "Cr", "Cr", "Cr", "Cr", "Cr", "Cr", "Cr", "Cr", "Cr", "Cr", "Cr", "Cr", "Cr", "Cr", "Cr", "Cr", "Cr", "Cr", "Cr", "Cr", "Cr", "Cr", "Cr", "Cr", "Cr", "Cr", "Cr", "Cr", "Cr", "Cr", "Cr", "Cr", "Cr", "Cr", "Cr", "Cr", "Cr", "Cr", "Cr", "Cr", "Cr", "Cr", "Cr", "Cr", "Cr", "Cr", "Cr", "Cr", "Cr", "Cr", "Cr", "Cr", "Cr", "Cr", "Cr", "Cr", "Cr", "Cr", "Cr", "Cr", "Cr"], "positions_angstrom": [[-6.684, -7.746, 5.5], [-5.544, -4.75, 5.5], [-2.175, -7.746, 5.5], [-4.405, -1.754, 5.5], [-1.035, -4.75, 5.5], [-3.314, -10.742, 5.5], [-7.774, 1.242, 5.5], [-4.464, -6.877, 6.45], [-3.324, -3.881, 6.45], [-7.833, -3.881, 6.45], [-2.185, -0.885, 6.45], [-6.694, -0.885, 6.45], [-1.094, -9.873, 6.45], [-5.554, 2.111, 6.45], [-6.75, -6.007, 7.328], [-5.611, -3.011, 7.328], [-2.241, -6.007, 7.328], [-4.471, -0.015, 7.328], [-1.102, -3.011, 7.328], [-3.381, -9.003, 7.328], [-7.841, 2.981, 7.328], [-5.631, -8.147, 8.339], [-4.492, -5.151, 8.339], [-1.122, -8.147, 8.339], [-3.353, -2.155, 8.339], [-7.862, -2.155, 8.339], [-2.213, 0.842, 8.339], [-6.722, 0.842, 8.339], [-3.37, -7.292, 9.342], [-2.23, -4.296, 9.342], [-6.739, -4.296, 9.342], [-1.091, -1.3, 9.342], [-5.6, -1.3, 9.342], [-7.878, -7.292, 9.342], [-4.46, 1.696, 9.342], [-5.637, -6.435, 10.355], [-4.5, -3.443, 10.357], [-1.127, -6.431, 10.346], [-3.357, -0.435, 10.347], [-7.855, -0.441, 10.309], [-2.264, -9.418, 10.362], [-6.72, 2.553, 10.317], [-4.491, -8.609, 11.32], [-3.372, -5.618, 11.311], [-7.846, -5.548, 11.314], [-2.227, -2.589, 11.265], [-6.704, -2.575, 11.315], [-1.081, 0.431, 11.281], [-5.571, 0.399, 11.308], [-6.802, -7.751, 12.265], [-5.628, -4.716, 12.355], [-2.27, -7.691, 12.341], [-4.465, -1.719, 12.332], [-1.12, -4.68, 12.247], [-3.338, 1.247, 12.341], [-7.871, 1.269, 12.231], [-4.617, -6.968, 13.195], [-3.309, -3.917, 13.072], [-0.031, -6.719, 13.189], [-2.141, -0.901, 13.049], [-6.82, -0.798, 13.172], [-1.063, -9.786, 13.123], [-5.715, 2.097, 13.172], [-7.378, -6.49, 14.967], [-11.387, -4.911, 15.092], [-8.375, -9.076, 14.776], [-12.408, -7.531, 15.06], [-9.409, -11.737, 14.766], [-5.552, -13.206, 15.054], [-10.342, -14.387, 14.854], [-6.545, -15.864, 15.091], [-8.988, -4.55, 15.093], [-4.99, -5.748, 15.139], [-10.138, -6.981, 15.058], [-5.91, -8.377, 15.018], [-11.193, -9.541, 14.978], [-6.994, -11.103, 14.989], [-12.167, -12.168, 15.001], [-8.02, -13.88, 15.001], [-9.445, -5.731, 16.98], [-5.507, -7.17, 16.982], [-10.446, -8.333, 16.934], [-6.54, -9.794, 16.932], [-11.437, -10.939, 16.929], [-7.55, -12.432, 16.922], [-12.419, -13.547, 16.973], [-8.529, -15.079, 16.965], [-6.993, -5.139, 17.002], [-10.915, -3.639, 16.974], [-7.983, -7.761, 16.894], [-11.952, -6.248, 17.004], [-9.008, -10.371, 16.849], [-5.078, -11.865, 16.984], [-9.987, -12.995, 16.866], [-6.072, -14.489, 16.993], [-7.495, -6.444, 18.906], [-11.434, -4.946, 18.906], [-8.492, -9.066, 18.906], [-12.431, -7.568, 18.906], [-9.489, -11.688, 18.906], [-5.55, -13.186, 18.906], [-10.486, -14.309, 18.906], [-6.547, -15.807, 18.906], [-8.966, -4.385, 18.906], [-5.027, -5.883, 18.906], [-9.963, -7.006, 18.906], [-6.024, -8.504, 18.906], [-10.96, -9.628, 18.906], [-7.021, -11.126, 18.906], [-11.957, -12.249, 18.906], [-8.018, -13.747, 18.906], [-9.464, -5.696, 20.988], [-5.525, -7.194, 20.988], [-10.461, -8.317, 20.988], [-6.522, -9.815, 20.988], [-11.458, -10.939, 20.988], [-7.519, -12.437, 20.988], [-12.455, -13.56, 20.988], [-8.516, -15.058, 20.988], [-6.996, -5.134, 20.988], [-10.936, -3.636, 20.988], [-7.993, -7.755, 20.988], [-11.932, -6.257, 20.988], [-8.99, -10.377, 20.988], [-5.051, -11.875, 20.988], [-9.987, -12.998, 20.988], [-6.048, -14.496, 20.988]]}, "structure_relaxed_by_DFT": {"cell_angstrom": [[-7.878, 2.996, 0.0], [-0.049, -11.984, 0.0], [0.0, 0.0, 26.488]], "elements": ["Si", "Si", "Si", "Si", "Si", "Si", "Si", "W", "W", "W", "W", "W", "W", "W", "Si", "Si", "Si", "Si", "Si", "Si", "Si", "Si", "Si", "Si", "Si", "Si", "Si", "Si", "W", "W", "W", "W", "W", "W", "W", "Si", "Si", "Si", "Si", "Si", "Si", "Si", "Si", "Si", "Si", "Si", "Si", "Si", "Si", "W", "W", "W", "W", "W", "W", "W", "Si", "Si", "Si", "Si", "Si", "Si", "Si", "Cr", "Cr", "Cr", "Cr", "Cr", "Cr", "Cr", "Cr", "Cr", "Cr", "Cr", "Cr", "Cr", "Cr", "Cr", "Cr", "Cr", "Cr", "Cr", "Cr", "Cr", "Cr", "Cr", "Cr", "Cr", "Cr", "Cr", "Cr", "Cr", "Cr", "Cr", "Cr", "Cr", "Cr", "Cr", "Cr", "Cr", "Cr", "Cr", "Cr", "Cr", "Cr", "Cr", "Cr", "Cr", "Cr", "Cr", "Cr", "Cr", "Cr", "Cr", "Cr", "Cr", "Cr", "Cr", "Cr", "Cr", "Cr", "Cr", "Cr", "Cr", "Cr", "Cr", "Cr"], "positions_angstrom": [[-6.684, -7.746, 5.5], [-5.544, -4.75, 5.5], [-2.175, -7.746, 5.5], [-4.405, -1.754, 5.5], [-1.035, -4.75, 5.5], [-3.314, -10.742, 5.5], [-7.774, 1.242, 5.5], [-4.464, -6.877, 6.45], [-3.324, -3.881, 6.45], [-7.833, -3.881, 6.45], [-2.185, -0.885, 6.45], [-6.694, -0.885, 6.45], [-1.094, -9.873, 6.45], [-5.554, 2.111, 6.45], [-6.75, -6.007, 7.328], [-5.611, -3.011, 7.328], [-2.241, -6.007, 7.328], [-4.471, -0.015, 7.328], [-1.102, -3.011, 7.328], [-3.381, -9.003, 7.328], [-7.841, 2.981, 7.328], [-5.631, -8.147, 8.339], [-4.492, -5.151, 8.339], [-1.122, -8.147, 8.339], [-3.353, -2.155, 8.339], [-7.862, -2.155, 8.339], [-2.213, 0.842, 8.339], [-6.722, 0.842, 8.339], [-3.37, -7.292, 9.342], [-2.23, -4.296, 9.342], [-6.739, -4.296, 9.342], [-1.091, -1.3, 9.342], [-5.6, -1.3, 9.342], [-7.878, -7.292, 9.342], [-4.46, 1.696, 9.342], [-5.632, -6.431, 10.342], [-4.497, -3.441, 10.341], [-1.123, -6.433, 10.33], [-3.355, -0.435, 10.335], [-7.854, -0.443, 10.3], [-2.262, -9.421, 10.346], [-6.717, 2.558, 10.308], [-4.498, -8.604, 11.318], [-3.377, -5.613, 11.31], [-7.853, -5.547, 11.319], [-2.235, -2.589, 11.257], [-6.714, -2.573, 11.312], [-1.085, 0.436, 11.279], [-5.582, 0.404, 11.304], [-6.806, -7.736, 12.265], [-5.638, -4.712, 12.331], [-2.273, -7.687, 12.311], [-4.495, -1.711, 12.322], [-1.135, -4.679, 12.24], [-3.36, 1.267, 12.332], [-7.89, 1.277, 12.224], [-4.589, -6.931, 13.148], [-3.351, -3.876, 13.036], [-0.034, -6.741, 13.153], [-2.207, -0.881, 12.998], [-6.818, -0.805, 13.139], [-1.122, -9.81, 13.088], [-5.707, 2.102, 13.143], [-7.504, -6.485, 15.043], [-11.435, -4.898, 15.132], [-8.468, -9.063, 14.763], [-12.473, -7.526, 15.137], [-9.486, -11.702, 14.734], [-5.612, -13.183, 15.132], [-10.466, -14.316, 14.918], [-6.599, -15.846, 15.143], [-9.034, -4.471, 15.134], [-5.085, -5.786, 15.158], [-10.128, -6.989, 15.131], [-5.977, -8.417, 15.078], [-11.159, -9.56, 15.063], [-7.01, -11.112, 15.033], [-12.132, -12.174, 15.09], [-8.037, -13.83, 15.053], [-9.511, -5.699, 17.188], [-5.566, -7.169, 17.185], [-10.511, -8.311, 17.151], [-6.582, -9.788, 17.146], [-11.506, -10.924, 17.139], [-7.588, -12.421, 17.138], [-12.494, -13.538, 17.175], [-8.574, -15.056, 17.169], [-7.05, -5.126, 17.19], [-10.98, -3.617, 17.169], [-8.046, -7.747, 17.122], [-11.992, -6.235, 17.198], [-9.051, -10.358, 17.06], [-5.12, -11.854, 17.185], [-10.043, -12.982, 17.088], [-6.115, -14.48, 17.192], [-7.548, -6.43, 19.254], [-11.487, -4.932, 19.254], [-8.545, -9.051, 19.254], [-12.484, -7.553, 19.254], [-9.542, -11.673, 19.254], [-5.603, -13.171, 19.254], [-10.539, -14.294, 19.254], [-6.6, -15.792, 19.254], [-9.019, -4.37, 19.254], [-5.08, -5.868, 19.254], [-10.016, -6.991, 19.254], [-6.077, -8.489, 19.254], [-11.013, -9.613, 19.254], [-7.074, -11.111, 19.254], [-12.01, -12.234, 19.254], [-8.071, -13.732, 19.254], [-9.518, -5.681, 21.337], [-5.578, -7.179, 21.337], [-10.514, -8.302, 21.337], [-6.575, -9.8, 21.337], [-11.511, -10.924, 21.337], [-7.572, -12.422, 21.337], [-12.508, -13.545, 21.337], [-8.569, -15.043, 21.337], [-7.049, -5.119, 21.337], [-10.989, -3.621, 21.337], [-8.046, -7.74, 21.337], [-11.986, -6.242, 21.337], [-9.043, -10.362, 21.337], [-5.104, -11.86, 21.337], [-10.04, -12.984, 21.337], [-6.101, -14.482, 21.337]]}, "notes_on_the_results": {"warnings": ["By PET-MAD's energies of known phases, these two would react, by 0.21 eV an atom. This is their contact before any new phase has grown."]}, "run_times": ["search of a film's placings with PET-MAD (127 atoms): 63 s on 16 vCPUs (AMD EPYC).", "r²SCAN+rVV10 relaxation of a slab in our DFT code (127 atoms): 591 s on 60 vCPUs (Intel Xeon).", "r²SCAN+rVV10 relaxation of a slab in our DFT code, 5 runs (63 to 64 atoms): 34 to 244 s each on 16 vCPUs (AMD EPYC, Intel Xeon)."]}